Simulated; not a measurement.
{"formula": "Na7O2I3", "space_group": "I4/mmm", "property": "electric field gradients and quadrupole couplings", "method": {"name": "r²SCAN", "program": "dft", "known_error": "In our tests on 74 crystals, 83 quadrupole couplings of various elements lay typically 10% from the measured ones, and within 25% four times in five, though small ones can be far off."}, "notes": ["The gradients are for atoms at rest. Vzz is the tensor's principal value of largest size. A coupling is the size of eQVzz/h, for the isotope's tabulated quadrupole moment Q (Stone, IAEA, INDC(NDS)-0833, 2021). A site's number counts its element's sites in the structure's order.", "Spin–orbit coupling is left out, which can move the gradients at and beside I. In our tests it moved some heavy elements' by next to nothing, and Bi's in Bi₂Se₃ by over half.", "The remaining notes are on the crystal's structure and ground state.", "The gap in r²SCAN is typically 20 to 30% too narrow, by our tests."], "structure": {"cell": {"a": 4.653, "c": 25.28}, "sites": [["Na", "2a", 0, 0, 0], ["Na", "4e", 0, 0, 0.1817], ["Na", "8g", 0, 0.5, 0.0929], ["O", "4e", 0, 0, 0.0921], ["I", "2b", 0, 0, 0.5], ["I", "4e", 0, 0, 0.3115]], "relaxed_in": "r²SCAN", "starting_structure": "a calculated one, made by putting other elements into a structure from the Materials Project or the Crystallography Open Database and relaxing it with the learned potential PET-OMat"}, "values": {"sites": {"Na1": {"Vzz_1e21_V_per_m2": -3.91, "asymmetry": 0.0, "isotope": "23Na", "quadrupole_coupling_size_MHz": 9.84, "highest_NQR_line_MHz": 4.92}, "Na2": {"Vzz_1e21_V_per_m2": -2.08, "asymmetry": 0.0, "isotope": "23Na", "quadrupole_coupling_size_MHz": 5.22, "highest_NQR_line_MHz": 2.61}, "Na3": {"Vzz_1e21_V_per_m2": -3.94, "asymmetry": 0.01, "isotope": "23Na", "quadrupole_coupling_size_MHz": 9.91, "highest_NQR_line_MHz": 4.96}, "O": {"Vzz_1e21_V_per_m2": -0.118, "asymmetry": 0.0, "isotope": "17O", "quadrupole_coupling_size_MHz": 0.073, "highest_NQR_line_MHz": 0.022}, "I1": {"Vzz_1e21_V_per_m2": 0.57, "asymmetry": 0.0, "Vzz_axis": "along c", "isotope": "127I", "quadrupole_coupling_size_MHz": 9.49, "highest_NQR_line_MHz": 2.85}, "I2": {"Vzz_1e21_V_per_m2": -0.071, "asymmetry": 0.0, "Vzz_axis": "along c (towards a neighbouring Na)", "isotope": "127I", "quadrupole_coupling_size_MHz": 1.18, "highest_NQR_line_MHz": 0.353}}}, "ground_state": {"method": "r²SCAN", "program": "dft", "energy_above_hull_meV_per_atom": 0, "magnetic_order": "none"}, "notes_on_the_results": {"notes": ["By Löwdin's projections, I1's p orbital along the axis of Vzz holds 1.88 electrons, and the two across it 1.88 each on average; I2's p orbital along the axis of Vzz holds 1.89 electrons, and the two across it 1.89 each on average. These counts move charge from anions to cations, so they compare only between sites with like neighbours, and to about 0.03 electron. In our tests an imbalance of under 0.2 electron followed the gradient poorly."]}, "run_times": {"this_property": ["r²SCAN single point with electric field gradients (12 atoms, 128 k-points): 17 s on 4 vCPUs (Intel Xeon).", "r²SCAN single point (12 atoms, 128 k-points): 21 s on 4 vCPUs (Intel Xeon).", "Together these used 2.5 vCPU-minutes."]}}